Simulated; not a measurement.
{"formula": "Hf(SeO3)2", "space_group": "R3", "property": "relaxed structure and formation energy", "method": {"name": "r²SCAN+rVV10", "program": "dft", "known_error": "On layered crystals in our tests, it missed measured formation enthalpies by 0.08 eV per atom and volumes by 1.9% on average. Its competing phases and elements may have used any of our builds. Put on one zero, their energies agreed within 0.13 meV per atom in nine of ten, but about one magnetic run in fifty ended in another state."}, "notes": ["A learned potential took the relaxation's first steps, and DFT finished it. No distortion of lower symmetry was looked for, except any that an order of spins or orbitals brings, so the crystal may be unstable against one.", "The values with spin–orbit coupling rest on a further run, with no atom moved. All the others leave it out.", "The hull is built from a list of measured and predicted phases of these elements, in the same method. Most of those were relaxed by a learned potential and then loosely by DFT, which in a few left the potential's cell as it was.", "In our tests the cohesive energies of 22 transition metals missed by 0.4 eV per atom on average, and a compound carries its elements' errors in proportion.", "A label such as Se1 counts that element's sites, in the structure's order.", "The formation energy is relative to hcp Hf, trigonal Se and O₂ molecules.", "The gap in r²SCAN+rVV10 is typically 20 to 30% too narrow, by our tests."], "values": {"formation_energy_eV_per_atom": -1.799, "energy_above_hull_meV_per_atom": 45, "cohesive_energy_eV_per_atom": 5.04, "band_gap_eV": 4.16, "gap_is_direct": false, "least_direct_gap_eV": 4.63, "density_g_per_cm3": 5.25, "volume_Å3_per_atom": 15.19, "magnetic_order": "none", "formation_energy_with_spin_orbit_eV_per_atom": -1.796, "band_gap_with_spin_orbit_eV": 4.07, "least_direct_gap_with_spin_orbit_eV": 4.51, "dimensions_of_bonding": 2, "is_polar": true, "nearest_neighbours_Å": {"Se–O": 1.7, "Hf–O": 2.07}, "neighbours": {"Hf": "6 O at 2.07 Å [HfO₆ octahedron, angles 86 to 102°]", "Se1": "3 O at 1.70 Å [SeO₃ trigonal pyramid]", "Se2": "3 O at 1.70 Å [SeO₃ trigonal pyramid]", "O1": "1 Se at 1.70 Å and 1 Hf at 2.07 Å (Se–O–Hf 138°)", "O2": "1 Se at 1.70 Å and 1 Hf at 2.07 Å (Se–O–Hf 139°)"}, "lowest_mixture_of_other_formulas": [{"formula": "SeO2", "space_group": "P4_2/mbc", "share_of_atoms": 0.667, "formation_energy_eV_per_atom": -0.753, "structure_is_from": "the Materials Project"}, {"formula": "HfO2", "space_group": "P2_1/c", "share_of_atoms": 0.333, "formation_energy_eV_per_atom": -3.864, "structure_is_from": "the Materials Project"}], "energy_above_that_mixture_meV_per_atom": -9}, "structure": {"cell": {"a": 5.049, "c": 18.579}, "sites": [["Hf", "3a", 0, 0, 0], ["Se", "3a", 0, 0, 0.2266], ["Se", "3a", 0, 0, 0.4408], ["O", "9b", 0.048, 0.6998, 0.9327], ["O", "9b", 0.0491, 0.3477, 0.0679]], "relaxed_in": "r²SCAN+rVV10", "before_relaxation": {"source": "a calculated one from the Alexandria database", "space_group": "R3", "cell": {"a": 5.184, "c": 20.074}, "sites": [["Hf", "3a", 0, 0, 0], ["Se", "3a", 0, 0, 0.2343], ["Se", "3a", 0, 0, 0.4328], ["O", "9b", 0.058, 0.7142, 0.9369], ["O", "9b", 0.0593, 0.343, 0.0636]]}}, "notes_on_the_results": {"notes": ["Through its 6 O, Hf shares corners with 6 Se. Through its 3 O, each Se shares corners with 3 Hf.", "The strongest bonds, judged by their lengths, form layers, and the shortest contact between those is Se–O at 3.38 Å.", "The crystal lies 45 meV per atom above another structure of this formula, one built by analogy with a form of TiSe₂O₆, in space group P2_1/c. That structure has a formation energy of −1.845 eV per atom and 15.2 Å³ per atom, and is listed with 18 atoms in its primitive cell. On its own mesh of k-points, that structure's gap is 4.5 eV in r²SCAN+rVV10.", "No moments survive from a start with parallel spins.", "The band gap is indirect, from the zone-boundary point k = (0, 0, 1.5) to a point near k = (0.56, −0.29, 0.08). The least direct gap lies at a point near k = (0.58, −0.29, 0.21). Here k is in the reciprocal axes of the conventional cell."]}, "run_times": {"relaxation_and_ground_state": ["The learned potential PET-MAD, first guess at the structure, which DFT may not use (9 atoms): 11 s on 4 vCPUs (Intel Xeon).", "r²SCAN+rVV10 single point, 2 runs (9 atoms): 6 s (50 k-points) and 13 s (81 k-points, spin-polarised) on 4 vCPUs (AMD EPYC).", "r²SCAN+rVV10 relaxation (9 atoms, 81 k-points, 8 steps): 15 s on 4 vCPUs (AMD EPYC).", "r²SCAN+rVV10 relaxation (9 atoms, 320 k-points, 2 steps): 8 s on 16 vCPUs (AMD EPYC).", "r²SCAN+rVV10 single point with band energies, 4 runs (9 atoms, 81 k-points): from 9 s (bands at 26 k-points) to 17 s (bands at 92 k-points) on 4 vCPUs (AMD EPYC), summing to 47 s.", "r²SCAN+rVV10+SOC single point with band energies (9 atoms, 50 k-points, bands at 11 k-points): 7 s on 16 vCPUs (AMD EPYC).", "Together these used 10 vCPU-minutes."]}}